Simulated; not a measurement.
{"formula": "CuAs2O4", "space_group": "P4_2/mbc", "property": "relaxed structure and ground state", "method": {"name": "r²SCAN0", "program": "dft", "in_general": "The crystal is relaxed with density functional theory in a plane-wave PAW code, using r²SCAN0, a hybrid of r²SCAN with a quarter of exact exchange, with spin. DFT starts from a learned potential's guess (PET-MAD or PET-OMat) where that lies near the starting structure, and from the starting structure too where the guess goes far. A few collinear magnetic orders are tried wherever a moment survives, and the relaxation keeps the starting symmetry unless such an order lowers it. All this is at 0 K, for perfectly ordered crystals, without zero-point energy, spin–orbit coupling, a Hubbard U or long-range dispersion forces. Here r²SCAN relaxes each crystal first and searches its magnetic orders. r²SCAN0 then relaxes it again on a coarser k-mesh, and its energy is corrected to the usual mesh by the change that r²SCAN shows between the two. In HSE06, where we tested it, that leaves an error of about 2 meV per atom in an insulator, and up to 20 in a metal. Where both functionals give a crystal no moments and a gap of over 0.15 eV, and r²SCAN shows that the coarser mesh displaces its structure, that is corrected in the same way."}, "values": {"volume_Å3_per_atom": 14.59, "density_g_per_cm3": 4.51, "formation_energy_eV_per_atom": -1.209, "band_gap_eV": 4.86, "least_direct_gap_eV": 5.18, "magnetic_order": "ferromagnetic", "net_spin_moment_μB_per_formula_unit": 1.0, "largest_atomic_spin_moment_μB": 0.79}, "structure": {"cell": {"a": 8.608, "c": 5.514}, "sites": [["Cu", "4d", 0, 0.5, 0.25], ["As", "8h", 0.16, 0.2017, 0], ["O", "8g", 0.2044, 0.7044, 0.25], ["O", "8h", 0.1201, 0.4002, 0]], "relaxed_in": "r²SCAN0", "starting_structure": "a measured one from the Crystallography Open Database", "before_relaxation": {"space_group": "P4_2/mbc", "cell": {"a": 8.592, "c": 5.573}, "sites": [["Cu", "4d", 0, 0.5, 0.25], ["As", "8h", 0.1613, 0.2008, 0], ["O", "8g", 0.2034, 0.7034, 0.25], ["O", "8h", 0.1246, 0.4029, 0]]}}, "measured": ["Measured at an unlisted temperature: a = 8.592 Å and c = 5.573 Å (Pertlik, Mineralogy and Petrology, 1975; COD 9009582). The relaxed volume is 0.7% smaller. In the measured cell, the relaxed fractional coordinates put every atom within 0.05 Å of its measured place."], "notes_on_the_results": {"notes": ["Relaxed CuAs₂O₄: space group P4_2/mbc, 28 atoms in the primitive cell, 14.59 Å³ per atom, 4.51 g/cm³", "Neighbours: Cu has 6 O (4 at 1.93 and 2 at 2.49 Å). As has 3 O (1 at 1.74 and 2 at 1.81 Å) [AsO₃ trigonal pyramid]. O1 has 2 As at 1.81 Å (127° apart) and 1 Cu at 2.49 Å. O2 has 1 As at 1.74 Å and 2 Cu at 1.93 Å. The shortest Cu–Cu distance is 2.76 Å.", "Formation energy: −1.209 eV per atom, from fcc Cu (space group Fm-3m), grey As (space group R-3m) and O₂ molecules.", "Magnetism: undecided, since r²SCAN0 can't rank its best parallel and opposed orders. The results here are for the one that is ferromagnetic, with a net moment of 1.00 μB per formula unit (μ₀M = 0.114 T). The moments within atomic spheres, whose radii are about 0.4 of each atom's shortest bond and so grow with it, are Cu 0.79, O2 0.10 μB. r²SCAN searched the magnetic orders from 11 collinear starts, and its best with opposed spins was then relaxed in r²SCAN0 too. In r²SCAN0 that lies 0.2 meV per Cu above parallel spins, which is too little to rank them. In r²SCAN itself, the best order with opposed spins lies 1.0 meV per Cu above parallel spins.", "r²SCAN had relaxed the crystal to 14.93 Å³ per atom.", "Band gap (r²SCAN0): 4.86 eV, indirect, from M to A. Both edges belong to the minority spin. The least direct gap within one spin is 5.18 eV, at M. On this structure r²SCAN's gap is 1.59 eV, and its least direct gap within one spin is 1.75 eV."]}, "run_times": {"this_calculation": ["r²SCAN single point, 9 runs: from 21 s (28 atoms, 8 k-points, spin-polarised) to 51 s (56 atoms, 4 k-points, spin-polarised) on 4 vCPUs (Intel Xeon), summing to 5.2 min.", "r²SCAN single point, 7 runs (spin-polarised): from 9 s (56 atoms, 8 k-points, light settings) to 87 s (56 atoms, 63 k-points) on 16 vCPUs, summing to 2.9 min.", "r²SCAN relaxation, 5 runs (spin-polarised): from 14 s (28 atoms, 128 k-points, 2 steps) to 90 s (56 atoms, 64 k-points, 6 steps) on 16 vCPUs, summing to 3.1 min.", "r²SCAN0 single point (28 atoms, 8 k-points, spin-polarised): 45 s on 16 vCPUs (Intel Xeon).", "r²SCAN0 single point (56 atoms, 4 k-points, spin-polarised): 80 s on 32 vCPUs (Intel Xeon).", "PBEsol+U single point, 4 runs (spin-polarised): from 19 s (28 atoms, 8 k-points) to 35 s (56 atoms, 4 k-points) on 4 vCPUs (Intel Xeon), summing to 1.9 min.", "PBEsol+U search for the lowest filling of the orbitals, 2 runs (spin-polarised, light settings): 2.1 min (56 atoms, 4 k-points) and 4.4 min (28 atoms, 8 k-points) on 4 vCPUs (Intel Xeon).", "r²SCAN0 single point (28 atoms, 8 k-points, spin-polarised): 2.8 min on 16 vCPUs (Intel Xeon).", "r²SCAN0 single point (56 atoms, 4 k-points, spin-polarised): 5.7 min on 32 vCPUs (Intel Xeon).", "r²SCAN0 relaxation (28 atoms, 8 k-points, spin-polarised, 8 steps): 3.2 min on 16 vCPUs (Intel Xeon).", "r²SCAN0 relaxation (56 atoms, 4 k-points, spin-polarised, 8 steps): 2.9 min on 32 vCPUs (Intel Xeon).", "r²SCAN single point with band energies, 2 runs (28 atoms, 90 k-points, spin-polarised): 19 s (bands at 6 k-points) and 26 s (bands at 25 k-points) on 16 vCPUs (Intel Xeon).", "r²SCAN0 single point with band energies (28 atoms, 16 k-points, bands at 1 k-point, spin-polarised): 57 s on 16 vCPUs (AMD EPYC).", "Together these used 10 vCPU-hours."]}}